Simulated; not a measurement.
{"material": "TiSi₂ on CdTe(110)", "family": "semiconductors under one contact", "design": {"semiconductor": "CdTe", "face": "(110)", "contact": "TiSi2"}, "name": "TiSi₂ on CdTe(110)", "semiconductor": "CdTe", "semiconductor_face": "(110)", "contact": "TiSi2", "contact_structure": "C54", "contact_space_group": "Fddd", "spin": "none, so any magnetic order is left out", "terminating_element": null, "segregated_element": null, "method": "Periodic cells of alternating semiconductor and contact, each with two interfaces and its own orientation of the contact, which takes the strain. The learned potential PET-MAD chose each cell's endings and arrangement. Our DFT code then relaxed all but the semiconductor's middle in r²SCAN (PAW, 480 eV). A barrier joins r²SCAN's Fermi level to the bulk's HSE06 band edges through the electrostatic potential in that middle, with spin–orbit coupling in the valence edge. It and the interface energy are means of the cell's two interfaces. The interface energy is against the bulk semiconductor and the strained contact, whose strain energy is the learned potential's, at the chemical potentials given, which are in the middle of any range that is left free, and against the pure element for any added atoms. That with no reservoir has each cell at the potentials that favour it least, of those that the two crystals allow. A relaxation has settled once its forces are under 0.12 eV/Å and the next step promises under 0.03 eV, or once they are under 0.35 eV/Å and two steps have gained under 0.03 eV.", "check_against_measurements": {"summary": "The calculated electron barriers were compared with 84 published values, for cleanly laid metals and a few silicides on 16 semiconductors, and their difference between two semiconductors under one contact was 0.42 eV off (root mean square), or 0.38 eV without two partly finished cases. Diamond, SiC, GaN and ZnO were then set aside, as their barriers had been 0.6 to 1.2 eV off in separate checks of changing the contact, and on the other eleven it was 0.30 eV off, against 0.58 eV for predicting none, with barriers that were 0.16 eV too low on average, and nearly 0.4 eV on ZnS, ZnTe and CdTe. The difference between two contacts on one III–V crystal was worse than predicting none, and so was that between two nitrides or other such compounds on Si or Ge. On Ge, counting a later comparison, six of the seven contacts that were calculated under 0.35 eV measure 0.49 to 0.60. The ordered alloys, InAs, GaSb, AlSb, AlP, BP, BAs, BeTe, CdSe, the polar faces of CdS, compound contacts on any of these but Si and Ge, hole barriers, interface energies and the effect of changing the face are unchecked.", "properties": {"electron barrier": {"bar": "missed, with an error in a change of 0.42 eV, against a bar of 0.40 and 1.50 for predicting no change, once two partly finished cases are counted", "least_change_taken_as_resolved": "0.45 eV"}}, "failed": {"a barrier's change between two contacts on one III–V crystal": "an error in a change of 0.22 eV, against a bar of 0.40 and 0.17 for predicting no change", "a barrier's change between two nitrides or other such compounds on Si or Ge": "an error in a change of 0.36 eV, against a bar of 0.40 and 0.26 for predicting no change"}}, "notes": ["every interface is clean and at 0 K; the search lets the outer 3 to 4 Å of each crystal mix, which for a reactive metal can take up most or all of the contact, as that may be only 11 Å thick", "the search is short and can miss the lowest arrangement, and the barriers have no image lowering or band bending", "the k-mesh is shifted to leave out the zone's centre, so states at a band's very edge aren't sampled; a negative barrier means that the Fermi level lies in the band, and its size is rough", "VASP supplied the band edges' small steps from the k-mesh to the true extrema, and the spin–orbit shift"], "caution": "Some of these results are doubtful; see the notes after them.", "electron_barrier_eV": 0.26, "hole_barrier_eV": 0.98, "hse06_band_gap_eV": 1.24, "interface_energy_J_per_m2": 1.1, "interface_energy_with_no_reservoir_J_per_m2": 1.73, "values_are": "means over the cells", "cells_without_a_result": 0, "barrier_standard_error_eV": 0.1, "barrier_standard_error_is": "from the 0.14 eV by which such a contact's cells usually scatter", "chemical_potentials_against_the_elements_eV": {"Cd": -0.57, "Te": -0.57, "Ti": -0.79, "Si": -0.4}, "cells": [{"contact_face": "(111)", "contact_strains_percent": [5.8, -4.2], "area_angstrom2": 91.3, "formula": "Cd30Si55Te37Ti32", "electron_barrier_eV": 0.27, "hole_barrier_eV": 0.98, "interface_energy_J_per_m2": 1.12, "rough_electron_barriers_at_the_semiconductors_upper_and_lower_faces_from_the_field_in_its_middle_eV": [0.37, 0.16], "k_mesh": [4, 2, 1], "largest_force_eV_per_angstrom": 0.048, "relaxation_settled": true, "thickest_mixed_layer_angstrom": 0.0, "contact_atoms": 87, "contact_atoms_over_3.6_angstrom_from_the_semiconductors": 59, "structure_from_the_learned_potential": {"lattice_angstrom": [[4.639, 6.561, 0.0], [-9.278, 6.561, 0.0], [-1.307, 2.499, 39.591]], "species": ["Si", "Si", "Si", "Si", "Si", "Si", "Si", "Si", "Si", "Si", "Si", "Si", "Ti", "Ti", "Ti", "Ti", "Si", "Ti", "Ti", "Ti", "Ti", "Si", "Te", "Si", "Te", "Te", "Te", "Te", "Te", "Te", "Cd", "Cd", "Cd", "Te", "Te", "Te", "Cd", "Cd", "Cd", "Te", "Te", "Te", "Cd", "Cd", "Cd", "Te", "Te", "Te", "Cd", "Cd", "Cd", "Te", "Te", "Te", "Cd", "Cd", "Cd", "Te", "Te", "Te", "Cd", "Cd", "Cd", "Te", "Te", "Te", "Cd", "Cd", "Cd", "Te", "Te", "Te", "Cd", "Cd", "Cd", "Te", "Te", "Te", "Cd", "Cd", "Cd", "Cd", "Cd", "Cd", "Te", "Te", "Te", "Te", "Te", "Te", "Si", "Si", "Ti", "Si", "Ti", "Si", "Ti", "Ti", "Ti", "Ti", "Ti", "Ti", "Si", "Si", "Si", "Si", "Si", "Si", "Si", "Si", "Si", "Si", "Si", "Si", "Si", "Si", "Si", "Si", "Ti", "Ti", "Ti", "Ti", "Ti", "Ti", "Ti", "Ti", "Si", "Si", "Si", "Si", "Si", "Si", "Si", "Si", "Si", "Si", "Si", "Si", "Si", "Si", "Si", "Si", "Ti", "Ti", "Ti", "Ti", "Ti", "Ti", "Ti", "Ti", "Si", "Si", "Si", "Si"], "cartesian_positions_angstrom": [[-7.178, 6.315, -15.144], [-2.537, 7.954, -15.092], [-2.504, 2.963, -15.031], [2.076, 4.642, -15.055], [-2.075, 10.505, -14.85], [-2.119, 5.527, -14.804], [-6.686, 8.806, -14.812], [2.601, 7.09, -14.73], [-4.872, 11.469, -13.987], [-0.098, 3.22, -13.837], [-4.729, 6.532, -13.758], [0.03, 8.168, -13.773], [0.299, 5.701, -13.636], [0.466, 0.838, -13.633], [-4.206, 9.04, -13.521], [-4.122, 4.114, -13.476], [-1.729, 9.315, -12.678], [-7.139, 5.195, -12.682], [-2.31, 6.87, -12.654], [2.506, 3.553, -12.618], [-2.227, 1.725, -12.506], [-6.473, 7.646, -12.461], [-1.708, 4.378, -11.852], [4.053, 6.048, -11.85], [1.473, 5.735, -11.237], [-4.36, 10.343, -10.953], [-5.209, 4.354, -10.884], [-2.32, 7.815, -9.52], [-6.98, 8.323, -9.484], [-2.377, 1.968, -9.265], [-0.074, 0.293, -9.164], [-4.798, 6.578, -9.026], [0.162, 6.762, -8.732], [-4.792, 4.824, -6.845], [-4.593, 11.506, -7.04], [0.1, 4.799, -6.816], [-2.419, 9.637, -7.141], [-6.819, 9.753, -7.012], [-2.353, 3.42, -6.848], [-2.32, 8.201, -4.639], [-6.959, 8.201, -4.639], [-2.32, 1.64, -4.639], [-4.639, 6.561, -4.639], [-9.278, 6.561, -4.639], [0.0, 6.561, -4.639], [-4.639, 4.92, -2.32], [-4.639, 11.481, -2.32], [0.0, 4.92, -2.32], [-2.32, 9.841, -2.32], [-6.959, 9.841, -2.32], [-2.32, 3.28, -2.32], [-2.32, 8.201, 0.0], [-6.959, 8.201, 0.0], [-2.32, 1.64, 0.0], [-4.639, 6.561, 0.0], [-9.278, 6.561, 0.0], [0.0, 6.561, 0.0], [-4.639, 4.92, 2.32], [-4.639, 11.481, 2.32], [0.0, 4.92, 2.32], [-2.32, 9.841, 2.32], [-6.959, 9.841, 2.32], [-2.32, 3.28, 2.32], [-2.32, 8.201, 4.639], [-6.959, 8.201, 4.639], [-2.32, 1.64, 4.639], [-4.639, 6.561, 4.639], [-9.278, 6.561, 4.639], [0.0, 6.561, 4.639], [-4.64, 4.963, 6.982], [-4.64, 11.514, 7.029], [-0.018, 4.995, 7.065], [-2.311, 9.892, 6.88], [-6.985, 9.916, 6.887], [-2.313, 3.349, 6.869], [2.307, 8.166, 9.121], [-2.302, 8.213, 9.178], [-7.005, 8.225, 9.175], [-4.664, 6.646, 9.296], [-4.66, 13.108, 9.431], [0.009, 6.559, 9.512], [-2.375, 10.223, 11.136], [-2.327, 3.453, 11.225], [-6.967, 9.786, 11.525], [-4.603, 5.024, 11.628], [-4.755, 11.569, 11.908], [0.013, 4.83, 11.912], [1.983, 7.844, 13.095], [-6.759, 7.508, 13.262], [-2.212, 8.483, 13.377], [-4.883, 5.082, 14.632], [-0.485, 1.82, 14.619], [-4.237, 12.569, 14.728], [-4.903, 10.09, 14.879], [0.097, 4.303, 14.862], [-0.524, 6.696, 14.865], [0.173, 9.172, 14.937], [-4.407, 7.606, 14.946], [-2.456, 10.261, 15.745], [-7.147, 8.672, 15.758], [2.021, 7.068, 15.78], [-2.57, 5.369, 15.879], [2.543, 4.643, 15.901], [-1.962, 2.96, 16.127], [-6.56, 6.205, 16.119], [-2.042, 7.825, 16.317], [-0.054, 0.664, 16.96], [-4.679, 3.971, 17.094], [-4.677, 8.868, 17.111], [-0.039, 5.592, 17.102], [-4.153, 11.394, 17.285], [0.443, 3.187, 17.328], [-4.199, 6.473, 17.405], [0.446, 8.129, 17.416], [-2.299, 9.158, 18.334], [-2.34, 4.218, 18.294], [2.335, 5.88, 18.186], [-6.955, 7.522, 18.237], [-1.699, 6.696, 18.688], [-1.67, 1.779, 18.608], [-6.351, 10.008, 18.58], [-6.355, 5.075, 18.629], [-4.449, 12.713, 19.474], [-4.449, 7.799, 19.558], [0.187, 9.444, 19.557], [0.194, 4.519, 19.521], [-3.864, 10.28, 19.869], [-3.83, 5.354, 19.92], [0.84, 7.0, 19.879], [0.813, 2.073, 19.844], [-1.951, 8.035, 20.823], [-1.955, 3.101, 20.776], [2.681, 4.741, 20.747], [-6.588, 6.39, 20.774], [-1.46, 10.537, 21.102], [-1.451, 5.604, 21.125], [3.196, 7.234, 21.071], [-6.105, 8.884, 21.082], [0.433, 8.267, 21.996], [0.432, 3.359, 21.953], [-4.196, 11.564, 21.966], [-4.222, 6.627, 22.035], [1.059, 5.83, 22.33], [-8.232, 7.476, 22.309], [-3.62, 9.121, 22.344], [-3.593, 4.18, 22.372], [-6.339, 5.273, 23.274], [-1.708, 6.916, 23.297], [-1.708, 1.995, 23.229], [-6.33, 10.189, 23.234], [-1.096, 9.399, 23.572], [-1.065, 4.469, 23.576], [3.558, 6.104, 23.542], [-5.759, 7.748, 23.636]]}, "structure_relaxed_in_r2scan": {"lattice_angstrom": [[4.639, 6.561, 0.0], [-9.278, 6.561, 0.0], [-1.313, 2.506, 39.69]], "species": ["Si", "Si", "Si", "Si", "Si", "Si", "Si", "Si", "Si", "Si", "Si", "Si", "Ti", "Ti", "Ti", "Ti", "Si", "Ti", "Ti", "Ti", "Ti", "Si", "Te", "Si", "Te", "Te", "Te", "Te", "Te", "Te", "Cd", "Cd", "Cd", "Te", "Te", "Te", "Cd", "Cd", "Cd", "Te", "Te", "Te", "Cd", "Cd", "Cd", "Te", "Te", "Te", "Cd", "Cd", "Cd", "Te", "Te", "Te", "Cd", "Cd", "Cd", "Te", "Te", "Te", "Cd", "Cd", "Cd", "Te", "Te", "Te", "Cd", "Cd", "Cd", "Te", "Te", "Te", "Cd", "Cd", "Cd", "Te", "Te", "Te", "Cd", "Cd", "Cd", "Cd", "Cd", "Cd", "Te", "Te", "Te", "Te", "Te", "Te", "Si", "Si", "Ti", "Si", "Ti", "Si", "Ti", "Ti", "Ti", "Ti", "Ti", "Ti", "Si", "Si", "Si", "Si", "Si", "Si", "Si", "Si", "Si", "Si", "Si", "Si", "Si", "Si", "Si", "Si", "Ti", "Ti", "Ti", "Ti", "Ti", "Ti", "Ti", "Ti", "Si", "Si", "Si", "Si", "Si", "Si", "Si", "Si", "Si", "Si", "Si", "Si", "Si", "Si", "Si", "Si", "Ti", "Ti", "Ti", "Ti", "Ti", "Ti", "Ti", "Ti", "Si", "Si", "Si", "Si"], "cartesian_positions_angstrom": [[-7.156, 6.348, -15.22], [-2.504, 7.976, -15.163], [-2.49, 2.987, -15.101], [2.096, 4.683, -15.131], [-2.034, 10.508, -14.878], [-2.084, 5.526, -14.881], [-6.657, 8.84, -14.878], [2.629, 7.124, -14.806], [-4.867, 11.478, -14.086], [-0.072, 3.219, -13.879], [-4.641, 6.554, -13.851], [0.026, 8.172, -13.819], [0.313, 5.7, -13.681], [0.502, 0.837, -13.669], [-4.167, 9.076, -13.567], [-4.121, 4.124, -13.561], [-1.692, 9.336, -12.663], [-7.117, 5.218, -12.722], [-2.25, 6.88, -12.729], [2.537, 3.575, -12.686], [-2.185, 1.727, -12.578], [-6.38, 7.664, -12.63], [-1.736, 4.381, -11.889], [4.008, 6.026, -11.98], [1.46, 5.72, -11.268], [-4.357, 10.411, -10.988], [-5.208, 4.346, -10.896], [-2.37, 7.768, -9.496], [-7.042, 8.375, -9.446], [-2.38, 1.934, -9.225], [-0.092, 0.308, -9.047], [-4.894, 6.615, -8.999], [0.126, 6.767, -8.723], [-4.817, 4.822, -6.842], [-4.589, 11.465, -6.997], [0.073, 4.804, -6.798], [-2.407, 9.59, -7.179], [-6.852, 9.762, -6.999], [-2.377, 3.426, -6.854], [-2.32, 8.201, -4.639], [-6.959, 8.201, -4.639], [-2.32, 1.64, -4.639], [-4.639, 6.561, -4.639], [-9.278, 6.561, -4.639], [0.0, 6.561, -4.639], [-4.639, 4.92, -2.32], [-4.639, 11.481, -2.32], [0.0, 4.92, -2.32], [-2.32, 9.841, -2.32], [-6.959, 9.841, -2.32], [-2.32, 3.28, -2.32], [-2.32, 8.201, 0.0], [-6.959, 8.201, 0.0], [-2.32, 1.64, 0.0], [-4.639, 6.561, 0.0], [-9.278, 6.561, 0.0], [0.0, 6.561, 0.0], [-4.639, 4.92, 2.32], [-4.639, 11.481, 2.32], [0.0, 4.92, 2.32], [-2.32, 9.841, 2.32], [-6.959, 9.841, 2.32], [-2.32, 3.28, 2.32], [-2.32, 8.201, 4.639], [-6.959, 8.201, 4.639], [-2.32, 1.64, 4.639], [-4.639, 6.561, 4.639], [-9.278, 6.561, 4.639], [0.0, 6.561, 4.639], [-4.63, 4.932, 6.916], [-4.641, 11.5, 7.009], [-0.017, 4.996, 7.051], [-2.313, 9.884, 6.892], [-6.994, 9.907, 6.902], [-2.297, 3.334, 6.885], [2.325, 8.142, 9.114], [-2.291, 8.216, 9.172], [-7.008, 8.208, 9.166], [-4.654, 6.652, 9.174], [-4.652, 13.079, 9.423], [0.01, 6.553, 9.515], [-2.338, 10.258, 11.108], [-2.315, 3.508, 11.148], [-6.944, 9.728, 11.552], [-4.572, 5.077, 11.47], [-4.752, 11.55, 11.878], [0.045, 4.823, 11.892], [2.004, 7.946, 13.092], [-6.743, 7.403, 13.296], [-2.221, 8.538, 13.425], [-4.973, 5.091, 14.741], [-0.5, 1.826, 14.681], [-4.239, 12.549, 14.777], [-4.96, 10.067, 14.91], [0.078, 4.334, 14.869], [-0.583, 6.708, 14.845], [0.194, 9.184, 14.905], [-4.39, 7.593, 14.972], [-2.494, 10.272, 15.783], [-7.178, 8.662, 15.765], [2.018, 7.066, 15.793], [-2.594, 5.396, 15.908], [2.522, 4.642, 15.931], [-2.009, 2.983, 16.139], [-6.592, 6.198, 16.197], [-2.041, 7.818, 16.346], [-0.059, 0.66, 17.006], [-4.696, 3.959, 17.084], [-4.672, 8.862, 17.128], [-0.07, 5.593, 17.107], [-4.173, 11.37, 17.34], [0.411, 3.159, 17.357], [-4.202, 6.443, 17.46], [0.459, 8.11, 17.422], [-2.284, 9.159, 18.362], [-2.328, 4.224, 18.315], [2.338, 5.883, 18.218], [-6.934, 7.526, 18.29], [-1.707, 6.708, 18.698], [-1.684, 1.791, 18.606], [-6.346, 10.014, 18.576], [-6.345, 5.08, 18.642], [-4.442, 12.701, 19.514], [-4.434, 7.797, 19.59], [0.188, 9.431, 19.577], [0.191, 4.511, 19.534], [-3.878, 10.272, 19.908], [-3.846, 5.344, 19.949], [0.818, 6.992, 19.901], [0.78, 2.07, 19.872], [-1.932, 8.045, 20.833], [-1.937, 3.11, 20.789], [2.683, 4.746, 20.762], [-6.574, 6.405, 20.793], [-1.448, 10.544, 21.139], [-1.454, 5.603, 21.145], [3.193, 7.23, 21.099], [-6.096, 8.891, 21.12], [0.45, 8.289, 22.019], [0.458, 3.381, 21.975], [-4.145, 11.585, 21.987], [-4.178, 6.641, 22.061], [1.059, 5.855, 22.349], [-8.225, 7.498, 22.336], [-3.605, 9.14, 22.365], [-3.581, 4.196, 22.399], [-6.317, 5.284, 23.324], [-1.677, 6.914, 23.334], [-1.696, 1.991, 23.26], [-6.322, 10.196, 23.294], [-1.108, 9.412, 23.613], [-1.066, 4.471, 23.621], [3.579, 6.118, 23.566], [-5.76, 7.759, 23.662]]}}, {"contact_face": "(111)", "contact_strains_percent": [5.8, -4.2], "area_angstrom2": 91.3, "formula": "Cd29Si54Te34Ti32", "electron_barrier_eV": 0.26, "hole_barrier_eV": 0.98, "interface_energy_J_per_m2": 1.08, "rough_electron_barriers_at_the_semiconductors_upper_and_lower_faces_from_the_field_in_its_middle_eV": [0.4, 0.12], "k_mesh": [4, 2, 1], "largest_force_eV_per_angstrom": 0.08, "relaxation_settled": true, "thickest_mixed_layer_angstrom": 0.0, "contact_atoms": 86, "contact_atoms_over_3.6_angstrom_from_the_semiconductors": 56, "structure_from_the_learned_potential": {"lattice_angstrom": [[-4.639, 6.561, 0.0], [-9.278, -6.561, 0.0], [-3.591, 1.381, 38.304]], "species": ["Si", "Si", "Si", "Si", "Si", "Si", "Si", "Si", "Si", "Si", "Si", "Si", "Ti", "Ti", "Ti", "Ti", "Ti", "Ti", "Ti", "Ti", "Si", "Si", "Te", "Te", "Te", "Te", "Te", "Te", "Cd", "Cd", "Cd", "Te", "Te", "Te", "Cd", "Cd", "Cd", "Te", "Te", "Te", "Cd", "Cd", "Cd", "Te", "Te", "Te", "Cd", "Cd", "Cd", "Te", "Te", "Te", "Cd", "Cd", "Cd", "Te", "Te", "Te", "Cd", "Cd", "Cd", "Te", "Te", "Te", "Cd", "Cd", "Cd", "Te", "Te", "Te", "Cd", "Cd", "Cd", "Cd", "Cd", "Te", "Te", "Cd", "Te", "Te", "Cd", "Cd", "Te", "Te", "Te", "Si", "Si", "Si", "Si", "Ti", "Ti", "Ti", "Ti", "Ti", "Ti", "Ti", "Ti", "Si", "Si", "Si", "Si", "Si", "Si", "Si", "Si", "Si", "Si", "Si", "Si", "Si", "Si", "Si", "Si", "Ti", "Ti", "Ti", "Ti", "Ti", "Ti", "Ti", "Ti", "Si", "Si", "Si", "Si", "Si", "Si", "Si", "Si", "Si", "Si", "Si", "Si", "Si", "Si", "Si", "Si", "Ti", "Ti", "Ti", "Ti", "Ti", "Ti", "Ti", "Ti", "Si", "Si", "Si", "Si"], "cartesian_positions_angstrom": [[-8.1, -0.354, -14.884], [-8.11, -5.291, -14.838], [-3.468, -1.953, -14.821], [-3.46, 2.942, -14.784], [-10.306, 0.926, -14.572], [-5.664, 4.221, -14.544], [-10.315, -3.999, -14.541], [-5.673, -0.678, -14.521], [-7.49, -2.951, -13.614], [-12.091, -1.271, -13.584], [-2.823, 0.365, -13.576], [-7.472, 2.053, -13.532], [-9.634, -1.547, -13.3], [-5.024, -3.198, -13.307], [-0.366, 0.03, -13.271], [-5.001, 1.732, -13.248], [-6.984, 4.432, -12.452], [-7.08, -0.524, -12.42], [-11.611, 1.168, -12.385], [-2.319, 2.751, -12.344], [-9.171, 0.923, -12.291], [-9.13, -4.114, -12.249], [-4.501, 4.318, -11.384], [-4.64, -1.163, -11.361], [-8.864, -1.977, -10.662], [-2.261, 1.675, -9.522], [-7.016, 1.876, -9.462], [-11.589, 1.451, -9.456], [-0.043, -0.069, -9.172], [-9.18, 0.197, -8.806], [-4.707, 0.378, -8.852], [-4.693, -1.667, -6.944], [-4.632, 4.844, -6.924], [-9.26, -1.757, -6.802], [-11.586, -3.374, -7.055], [-6.971, -3.397, -7.068], [-6.987, 3.262, -6.962], [-2.32, 1.64, -4.639], [-6.959, -4.92, -4.639], [-6.959, 1.64, -4.639], [-9.278, 0.0, -4.639], [-4.639, 0.0, -4.639], [-4.639, 6.561, -4.639], [-9.278, -1.64, -2.32], [-4.639, -1.64, -2.32], [-4.639, 4.92, -2.32], [-6.959, 3.28, -2.32], [-2.32, 3.28, -2.32], [-6.959, -3.28, -2.32], [-6.959, 1.64, 0.0], [-2.32, 1.64, 0.0], [-6.959, -4.92, 0.0], [0.0, 0.0, 0.0], [-9.278, 0.0, 0.0], [-4.639, 0.0, 0.0], [-4.639, 4.92, 2.32], [-9.278, -1.64, 2.32], [-4.639, -1.64, 2.32], [-6.959, -3.28, 2.32], [-6.959, 3.28, 2.32], [-2.32, 3.28, 2.32], [-6.959, -4.92, 4.639], [-6.959, 1.64, 4.639], [-2.32, 1.64, 4.639], [-4.639, 0.0, 4.639], [0.0, 0.0, 4.639], [-9.278, 0.0, 4.639], [-4.692, -1.537, 7.066], [-4.65, 4.833, 6.902], [-9.221, -1.666, 6.912], [-11.545, -3.27, 6.946], [-6.928, -3.31, 6.991], [-7.044, 3.305, 6.911], [-4.777, 0.415, 9.157], [-9.024, 0.178, 9.032], [-11.65, 1.341, 9.12], [-2.216, 1.686, 9.301], [-4.758, 6.312, 9.271], [-6.996, 2.049, 9.393], [-8.643, -1.593, 11.325], [-10.454, -3.822, 11.736], [-7.585, -4.402, 11.753], [-4.654, 5.241, 12.071], [-4.731, 0.274, 12.247], [-9.34, 2.159, 12.259], [-11.72, -0.389, 13.632], [-7.082, -1.802, 13.698], [-2.424, 1.408, 13.709], [-7.087, 3.044, 13.737], [-9.214, -0.366, 13.803], [-4.581, 2.778, 13.86], [-4.57, -2.071, 13.888], [-9.23, -5.549, 13.892], [-6.477, -4.405, 14.62], [-1.807, -1.098, 14.694], [-6.437, 0.566, 14.712], [-11.147, -2.765, 14.799], [-8.673, -3.07, 14.975], [-3.982, 5.169, 15.183], [-8.622, 1.898, 15.192], [-3.968, 0.252, 15.223], [-10.504, -0.302, 16.006], [-5.847, -1.939, 16.041], [-1.237, 1.343, 16.041], [-5.856, 2.985, 16.056], [-8.054, -0.617, 16.3], [-8.058, -5.549, 16.305], [-3.401, -2.258, 16.332], [-3.434, 2.639, 16.361], [-9.974, 2.044, 17.237], [-5.334, 0.393, 17.265], [-5.334, 5.307, 17.258], [-9.968, -2.896, 17.191], [-7.456, 1.806, 17.62], [-2.812, 0.162, 17.63], [-12.091, -1.477, 17.597], [-7.465, -3.119, 17.56], [-9.398, -5.35, 18.492], [-9.397, -0.432, 18.473], [-4.76, -2.07, 18.5], [-4.771, 2.843, 18.514], [-11.532, 0.979, 18.835], [-6.898, -0.67, 18.85], [-6.896, 4.265, 18.866], [-2.249, 2.64, 18.849], [-8.787, 2.005, 19.754], [-4.148, 0.358, 19.771], [-4.146, 5.28, 19.747], [-8.78, -2.917, 19.726], [-6.334, -3.262, 20.052], [-6.338, 1.658, 20.086], [-1.692, 0.025, 20.079], [-10.965, -1.618, 20.05], [-3.59, -2.234, 20.982], [-3.59, 2.678, 20.959], [-8.225, -5.515, 20.944], [-8.23, -0.586, 20.954], [-5.721, 4.098, 21.317], [-10.354, -4.099, 21.29], [-10.35, 0.816, 21.295], [-5.725, -0.833, 21.314], [-7.641, -3.036, 22.212], [-7.65, 1.875, 22.249], [-3.004, 0.219, 22.246], [-12.288, -1.433, 22.2], [-5.144, -3.307, 22.579], [-5.141, 1.626, 22.588], [-0.49, -0.01, 22.568], [-9.783, -1.642, 22.552]]}, "structure_relaxed_in_r2scan": {"lattice_angstrom": [[-4.639, 6.561, 0.0], [-9.278, -6.561, 0.0], [-3.584, 1.403, 38.33]], "species": ["Si", "Si", "Si", "Si", "Si", "Si", "Si", "Si", "Si", "Si", "Si", "Si", "Ti", "Ti", "Ti", "Ti", "Ti", "Ti", "Ti", "Ti", "Si", "Si", "Te", "Te", "Te", "Te", "Te", "Te", "Cd", "Cd", "Cd", "Te", "Te", "Te", "Cd", "Cd", "Cd", "Te", "Te", "Te", "Cd", "Cd", "Cd", "Te", "Te", "Te", "Cd", "Cd", "Cd", "Te", "Te", "Te", "Cd", "Cd", "Cd", "Te", "Te", "Te", "Cd", "Cd", "Cd", "Te", "Te", "Te", "Cd", "Cd", "Cd", "Te", "Te", "Te", "Cd", "Cd", "Cd", "Cd", "Cd", "Te", "Te", "Cd", "Te", "Te", "Cd", "Cd", "Te", "Te", "Te", "Si", "Si", "Si", "Si", "Ti", "Ti", "Ti", "Ti", "Ti", "Ti", "Ti", "Ti", "Si", "Si", "Si", "Si", "Si", "Si", "Si", "Si", "Si", "Si", "Si", "Si", "Si", "Si", "Si", "Si", "Ti", "Ti", "Ti", "Ti", "Ti", "Ti", "Ti", "Ti", "Si", "Si", "Si", "Si", "Si", "Si", "Si", "Si", "Si", "Si", "Si", "Si", "Si", "Si", "Si", "Si", "Ti", "Ti", "Ti", "Ti", "Ti", "Ti", "Ti", "Ti", "Si", "Si", "Si", "Si"], "cartesian_positions_angstrom": [[-8.138, -0.359, -14.892], [-8.131, -5.261, -14.87], [-3.47, -1.972, -14.848], [-3.469, 2.955, -14.819], [-10.316, 0.912, -14.589], [-5.666, 4.205, -14.557], [-10.328, -3.987, -14.554], [-5.71, -0.7, -14.545], [-7.488, -2.957, -13.609], [-12.089, -1.25, -13.619], [-2.806, 0.391, -13.516], [-7.451, 2.068, -13.469], [-9.652, -1.583, -13.332], [-5.02, -3.2, -13.345], [-0.354, 0.016, -13.31], [-4.988, 1.719, -13.301], [-6.967, 4.418, -12.44], [-7.081, -0.575, -12.403], [-11.61, 1.182, -12.392], [-2.318, 2.835, -12.343], [-9.186, 0.93, -12.329], [-9.151, -4.138, -12.269], [-4.529, 4.352, -11.347], [-4.613, -1.066, -11.437], [-8.895, -1.982, -10.667], [-2.242, 1.686, -9.494], [-7.033, 1.855, -9.443], [-11.558, 1.493, -9.453], [-0.009, -0.036, -9.164], [-9.193, 0.183, -8.766], [-4.691, 0.388, -8.872], [-4.682, -1.657, -6.945], [-4.629, 4.852, -6.908], [-9.265, -1.778, -6.775], [-11.597, -3.375, -7.063], [-6.958, -3.387, -7.07], [-6.983, 3.262, -6.984], [-2.32, 1.64, -4.639], [-6.959, -4.92, -4.639], [-6.959, 1.64, -4.639], [-9.278, 0.0, -4.639], [-4.639, 0.0, -4.639], [-4.639, 6.561, -4.639], [-9.278, -1.64, -2.32], [-4.639, -1.64, -2.32], [-4.639, 4.92, -2.32], [-6.959, 3.28, -2.32], [-2.32, 3.28, -2.32], [-6.959, -3.28, -2.32], [-6.959, 1.64, 0.0], [-2.32, 1.64, 0.0], [-6.959, -4.92, 0.0], [0.0, 0.0, 0.0], [-9.278, 0.0, 0.0], [-4.639, 0.0, 0.0], [-4.639, 4.92, 2.32], [-9.278, -1.64, 2.32], [-4.639, -1.64, 2.32], [-6.959, -3.28, 2.32], [-6.959, 3.28, 2.32], [-2.32, 3.28, 2.32], [-6.959, -4.92, 4.639], [-6.959, 1.64, 4.639], [-2.32, 1.64, 4.639], [-4.639, 0.0, 4.639], [0.0, 0.0, 4.639], [-9.278, 0.0, 4.639], [-4.7, -1.54, 7.06], [-4.668, 4.832, 6.897], [-9.242, -1.667, 6.908], [-11.564, -3.275, 6.956], [-6.944, -3.304, 6.992], [-7.056, 3.299, 6.915], [-4.81, 0.401, 9.167], [-9.069, 0.193, 9.026], [-11.688, 1.321, 9.079], [-2.267, 1.691, 9.301], [-4.815, 6.314, 9.286], [-7.026, 2.039, 9.38], [-8.673, -1.6, 11.305], [-10.433, -3.85, 11.751], [-7.588, -4.437, 11.74], [-4.742, 5.22, 12.108], [-4.706, 0.228, 12.259], [-9.352, 2.104, 12.274], [-11.72, -0.422, 13.654], [-7.078, -1.816, 13.662], [-2.448, 1.367, 13.701], [-7.106, 2.974, 13.732], [-9.188, -0.379, 13.812], [-4.557, 2.788, 13.855], [-4.539, -2.089, 13.874], [-9.2, -5.55, 13.891], [-6.47, -4.399, 14.591], [-1.813, -1.097, 14.64], [-6.445, 0.554, 14.712], [-11.153, -2.768, 14.799], [-8.668, -3.059, 14.951], [-3.984, 5.163, 15.194], [-8.61, 1.887, 15.216], [-3.953, 0.25, 15.243], [-10.495, -0.317, 16.0], [-5.84, -1.954, 15.999], [-1.226, 1.338, 16.03], [-5.839, 2.957, 16.031], [-8.023, -0.634, 16.318], [-8.03, -5.559, 16.304], [-3.355, -2.27, 16.336], [-3.409, 2.648, 16.375], [-9.964, 2.046, 17.258], [-5.323, 0.402, 17.27], [-5.319, 5.331, 17.272], [-9.951, -2.883, 17.18], [-7.45, 1.82, 17.609], [-2.813, 0.165, 17.611], [-12.095, -1.479, 17.585], [-7.46, -3.103, 17.545], [-9.372, -5.339, 18.497], [-9.38, -0.418, 18.469], [-4.747, -2.067, 18.495], [-4.751, 2.851, 18.521], [-11.526, 0.95, 18.842], [-6.889, -0.683, 18.87], [-6.886, 4.246, 18.877], [-2.233, 2.625, 18.852], [-8.788, 2.026, 19.751], [-4.145, 0.373, 19.76], [-4.139, 5.308, 19.748], [-8.773, -2.904, 19.723], [-6.326, -3.243, 20.077], [-6.336, 1.668, 20.103], [-1.684, 0.03, 20.078], [-10.956, -1.613, 20.058], [-3.588, -2.198, 20.986], [-3.59, 2.712, 20.958], [-8.221, -5.468, 20.94], [-8.22, -0.534, 20.966], [-5.725, 4.109, 21.316], [-10.358, -4.089, 21.293], [-10.365, 0.83, 21.302], [-5.721, -0.811, 21.325], [-7.63, -3.029, 22.249], [-7.639, 1.9, 22.304], [-2.99, 0.253, 22.266], [-12.272, -1.419, 22.224], [-5.149, -3.292, 22.613], [-5.139, 1.632, 22.614], [-0.488, -0.01, 22.557], [-9.78, -1.655, 22.559]]}}], "notes_on_the_results": {"notes": ["in cells 1 and 2 the two interfaces together are rich in the semiconductor's anions, as the search could choose among a face's endings and add atoms; a real contact with fewer to draw on could have another barrier", "the search could add or remove atoms at the chemical potentials given, as if from a reservoir, and the interface energy includes what that gained; had the two crystals been their only source, with pure elements left over, the same cells would give 1.73 J/m², or less if those elements reacted in turn", "the calculated gap is 0.2 to 0.4 eV narrower than the measured one"]}, "run_times": ["structure search with the learned potential PET-MAD, 2 runs (149 to 154 atoms): 1,130 to 1,146 s each on 16 vCPUs (AMD EPYC).", "r²SCAN relaxation in our DFT code, 2 runs (149 to 154 atoms): 170 to 321 s each on 16 vCPUs (AMD EPYC).", "r²SCAN single point in our DFT code (154 atoms): 1,021 s on 16 vCPUs (AMD EPYC).", "r²SCAN single point in our DFT code (149 atoms): 203 s on 16 vCPUs (AMD EPYC)."]}